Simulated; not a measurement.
{"material": "amorphous SiO₂/largely crystalline HfO₂ with an oxide layer of 75% Sr and 25% B", "family": "dipole layers between amorphous silica and largely crystalline hafnia", "design": {"dopant": "B", "codopant": "Sr", "share": 75}, "added_cations_1e14_per_cm2": {"B": 1.81, "Sr": 5.44}, "method": "Learned potentials made this structure. NEP89 quenched the two films, and PET-MAD relaxed them, and then, with every mass set to 25 u, melted the middle of the stack at 5000 K, held it at 3200 K for 4.5 ps, cooled it to 1400 K in 9 ps and then to 100 K, and relaxed it. r²SCAN at 500 eV (PAW, Γ point, dipole correction) then relaxed it for up to 12 steps, towards 0.12 eV/Å. Atoms tagged 0 stayed where the potentials put them, and those tagged 2 moved as one body. The undoped stacks' and crystalline oxides' values were calculated beforehand in the DFT code, with the same PAW files. A threshold shift is the vacuum step of a blank, which is the same stack with a layer of HfO₂, less this stack's.", "check_against_measurements": "This method missed its check: for six elements, differences between mean shifts were 0.32 V off, where 0.25 was allowed and predicting no change gives 0.44. That supports a large change's direction, and not its size. The other quantities are unchecked. No measured shift was compared for B. Measured with Sr alone, in other stacks: the most negative of five caps of unknown dose (Kirsch et al., Applied Physics Letters, 2008), whose shifts were 0.25 to 0.6 V in size (Sivasubramani et al., VLSI Symposium 2007).", "limits": "There is no silicon channel, gate metal or fixed charge, and the layer was put at the interface by hand. The potentials have no explicit long-range electrostatics. PET-MAD's energies favour large dipoles more than r²SCAN's do, so it probably exaggerates differences between layers. The slab's free faces can set its gap. The melt's height is fixed by an assumed volume for each oxide, which the added thickness mostly repeats.", "note": "This is one small glass. Its step scatters from glass to glass by 0.6 to 1.2 V, depending on the layer, so only the mean of many is a prediction. A state's shares are as the DFT code divides it among the atoms, and another division would give other shares.", "zero_of_the_shifts": "The blank only adds HfO₂ to HfO₂, which should shift nothing, yet its vacuum step lies 0.26 ± 0.05 V from that of the stack with no layer, for an unknown cause. So the zero of these shifts is unsure by about that much, and those from the blank were mostly more negative than the measured ones.", "threshold_shift_of_all_cells_V": {"mean": -0.932, "standard_error": 0.089, "cells": 127, "mean_from_the_stack_with_no_layer": -0.661}, "r2SCAN": {"vacuum_step_hafnia_less_silica_eV": -0.785, "slab_gap_eV": 4.325, "highest_filled_state_shares": {"Si": 0.0, "O": 0.95, "Hf": 0.05, "Sr": 0.0, "B": 0.0}, "lowest_empty_state_shares": {"Si": 0.0, "O": 0.39, "Hf": 0.61, "Sr": 0.0, "B": 0.0}, "threshold_shift_V": -0.831, "largest_force_left_eV_per_angstrom": 0.081, "dopants": {"B": {"effective_coordination_number": 2.93, "oxygen_bond_angstrom": 1.367, "share_of_its_oxygens_on_Si": 0.0, "share_of_its_oxygens_on_Hf": 0.67}, "Sr": {"effective_coordination_number": 5.57, "oxygen_bond_angstrom": 2.578, "share_of_its_oxygens_on_Si": 0.41, "share_of_its_oxygens_on_Hf": 0.7}}, "Si_O_Si_bridges": 42, "oxygens_on_one_Si": 12, "O_O_bonds": 0}, "structure_from_the_learned_potentials": {"cell_angstrom": [10.5, 10.5, 29.0], "elements": "Si O Si O O O O O O Si O O O O Si Si O Si O Si O O O O Si O Si Si O O Si O O Si Si Si O O O Si O Si O O O Si Si Si Si O O O O O O O O O O O Si Si O O Si O O Si O O O O Hf O O O O O O O O O O O Hf Hf Hf O Hf O O O O O Hf Hf O O Hf O Hf O O O Hf O O O O Hf Hf O O Hf O O O O Hf Hf O O Hf Hf O O Hf O O Hf O O O Hf Hf O O O Hf O Hf O Hf O Sr O O Sr O Sr O O Sr O O Sr B O B O Sr", "tags": "11101010110010101110000110000110000010011010110111100110111000100001110011112122211211121222111221212222121122212221211121121112211112211221222211111111111111111", "positions_angstrom": [[3.957, 9.835, 11.425], [10.05, 1.249, 10.293], [0.9, 6.778, 13.853], [9.895, 1.526, 6.271], [8.218, 1.572, 12.193], [2.95, 8.216, 5.549], [3.033, 9.929, 12.767], [3.954, 6.67, 8.974], [9.508, 3.69, 11.238], [2.894, 0.793, 13.701], [7.539, 0.433, 5.502], [5.524, 9.154, 5.474], [1.149, 7.027, 12.237], [8.316, 4.594, 7.914], [6.778, 9.081, 11.023], [4.426, 3.384, 8.797], [3.405, 2.045, 12.731], [7.28, 4.167, 9.101], [1.831, 2.388, 10.591], [0.412, 2.685, 6.814], [1.203, 8.597, 7.46], [1.874, 0.763, 8.438], [1.94, 2.366, 6.398], [7.412, 5.203, 10.331], [8.59, 5.033, 11.472], [10.326, 4.081, 6.249], [7.068, 9.426, 5.944], [8.041, 10.284, 8.544], [0.317, 2.795, 8.443], [5.992, 8.155, 9.884], [3.328, 2.12, 11.102], [9.375, 7.399, 7.494], [2.1, 6.208, 7.043], [9.219, 7.242, 5.877], [4.06, 9.236, 6.203], [2.875, 1.327, 7.248], [0.899, 3.332, 16.052], [3.12, 4.274, 8.468], [8.546, 5.795, 5.552], [8.827, 2.252, 10.884], [5.52, 9.78, 11.836], [1.636, 7.568, 6.27], [7.782, 8.565, 12.146], [5.764, 4.244, 8.443], [7.606, 2.742, 9.873], [5.489, 3.662, 16.505], [8.265, 1.59, 6.379], [4.508, 8.143, 9.196], [0.534, 6.822, 10.707], [4.417, 3.106, 10.42], [7.591, 10.15, 10.067], [0.289, 7.352, 5.344], [3.415, 0.221, 6.204], [9.612, 6.213, 11.104], [3.528, 8.677, 10.402], [9.588, 9.929, 8.208], [7.898, 5.001, 12.916], [3.754, 0.671, 10.561], [1.027, 8.217, 14.625], [7.849, 1.303, 7.958], [10.303, 8.498, 8.258], [2.657, 5.803, 8.518], [1.526, 5.986, 9.712], [7.112, 9.356, 7.576], [8.732, 4.411, 6.371], [4.313, 8.902, 7.755], [8.168, 8.371, 5.343], [0.901, 1.7, 9.449], [2.069, 5.827, 14.504], [0.138, 8.156, 9.829], [4.19, 2.051, 7.894], [7.878, 3.098, 5.878], [5.21, 0.421, 16.424], [8.806, 6.416, 17.094], [2.518, 8.406, 19.002], [0.669, 9.718, 16.704], [0.782, 4.3, 23.656], [3.492, 6.247, 17.201], [4.284, 4.3, 23.656], [0.783, 9.549, 23.657], [9.535, 1.891, 21.647], [2.072, 4.201, 18.456], [9.916, 4.228, 18.556], [7.784, 9.548, 23.656], [6.097, 1.583, 19.408], [10.27, 7.764, 16.319], [8.299, 0.101, 16.577], [4.285, 9.549, 23.657], [2.571, 6.407, 18.916], [6.034, 9.866, 21.837], [6.032, 1.893, 21.647], [9.535, 9.866, 21.836], [10.082, 8.254, 18.582], [6.81, 0.373, 15.307], [0.77, 1.352, 16.2], [2.533, 8.398, 23.227], [4.28, 7.108, 23.594], [9.433, 1.241, 15.358], [9.535, 3.149, 23.229], [4.602, 9.226, 17.069], [4.284, 5.734, 22.126], [7.786, 4.299, 23.657], [7.786, 7.107, 23.597], [4.285, 1.859, 23.604], [1.055, 9.699, 18.678], [2.534, 4.618, 21.838], [4.293, 0.614, 19.924], [5.032, 6.907, 14.025], [9.535, 4.613, 21.834], [6.034, 3.148, 23.23], [9.535, 8.398, 23.228], [4.571, 3.193, 19.666], [0.784, 7.107, 23.601], [4.286, 0.487, 22.131], [2.528, 7.144, 21.643], [4.358, 5.998, 19.9], [0.785, 1.858, 23.603], [5.394, 2.235, 17.4], [2.291, 4.823, 16.268], [5.963, 4.732, 19.468], [2.536, 1.896, 21.649], [7.676, 5.872, 19.899], [9.34, 2.245, 19.582], [2.534, 3.15, 23.231], [0.771, 0.566, 20.062], [7.88, 0.804, 20.09], [2.695, 2.228, 19.533], [6.035, 4.616, 21.839], [6.035, 7.142, 21.645], [9.411, 6.304, 18.952], [8.684, 8.883, 15.664], [1.398, 0.927, 14.27], [7.417, 3.18, 19.368], [7.785, 0.484, 22.129], [0.784, 5.736, 22.127], [6.708, 0.127, 17.974], [9.648, 1.229, 17.882], [7.784, 1.857, 23.599], [0.786, 0.486, 22.13], [6.654, 3.546, 15.413], [7.786, 5.733, 22.127], [9.537, 7.141, 21.645], [6.034, 8.399, 23.227], [2.535, 9.87, 21.84], [5.061, 8.702, 19.381], [0.802, 3.084, 19.999], [2.115, 1.154, 17.896], [6.313, 2.947, 13.108], [0.778, 5.639, 19.882], [9.038, 4.239, 15.901], [3.9, 0.642, 14.927], [5.92, 4.839, 17.546], [9.49, 10.369, 13.246], [4.653, 4.726, 12.834], [1.008, 6.373, 17.233], [7.552, 7.139, 14.038], [4.775, 5.81, 13.422], [3.986, 3.836, 15.921], [0.758, 4.244, 19.178], [9.965, 6.337, 14.547], [3.37, 8.052, 15.468]]}, "structure_after_r2SCAN": {"cell_angstrom": [10.5, 10.5, 29.0], "elements": "Si O Si O O O O O O Si O O O O Si Si O Si O Si O O O O Si O Si Si O O Si O O Si Si Si O O O Si O Si O O O Si Si Si Si O O O O O O O O O O O Si Si O O Si O O Si O O O O Hf O O O O O O O O O O O Hf Hf Hf O Hf O O O O O Hf Hf O O Hf O Hf O O O Hf O O O O Hf Hf O O Hf O O O O Hf Hf O O Hf Hf O O Hf O O Hf O O O Hf Hf O O O Hf O Hf O Hf O Sr O O Sr O Sr O O Sr O O Sr B O B O Sr", "tags": "11101010110010101110000110000110000010011010110111100110111000100001110011112122211211121222111221212222121122212221211121121112211112211221222211111111111111111", "positions_angstrom": [[3.996, 9.853, 11.356], [10.073, 1.252, 10.295], [0.997, 7.087, 13.631], [9.895, 1.526, 6.271], [8.204, 1.56, 12.112], [2.95, 8.216, 5.549], [3.019, 9.979, 12.65], [3.954, 6.67, 8.974], [9.527, 3.692, 11.223], [2.838, 0.847, 13.559], [7.539, 0.433, 5.502], [5.524, 9.154, 5.474], [1.255, 7.308, 12.037], [8.316, 4.594, 7.914], [6.791, 9.053, 10.992], [4.426, 3.384, 8.797], [3.534, 2.064, 12.677], [7.279, 4.197, 9.105], [1.881, 2.351, 10.583], [0.412, 2.685, 6.814], [1.203, 8.597, 7.46], [1.874, 0.763, 8.438], [1.94, 2.366, 6.398], [7.461, 5.223, 10.344], [8.65, 5.061, 11.481], [10.326, 4.081, 6.249], [7.068, 9.426, 5.944], [8.041, 10.284, 8.544], [0.317, 2.795, 8.443], [6.002, 8.134, 9.852], [3.397, 2.123, 11.059], [9.375, 7.399, 7.494], [2.1, 6.208, 7.043], [9.219, 7.242, 5.877], [4.06, 9.236, 6.203], [2.875, 1.327, 7.248], [0.948, 3.655, 15.644], [3.12, 4.274, 8.468], [8.546, 5.795, 5.552], [8.834, 2.271, 10.847], [5.535, 9.723, 11.832], [1.636, 7.568, 6.27], [7.838, 8.519, 12.052], [5.764, 4.244, 8.443], [7.615, 2.767, 9.846], [5.504, 3.94, 16.179], [8.265, 1.59, 6.379], [4.518, 8.136, 9.178], [0.562, 6.877, 10.638], [4.454, 3.138, 10.402], [7.57, 10.164, 10.056], [0.289, 7.352, 5.344], [3.415, 0.221, 6.204], [9.71, 6.201, 11.119], [3.529, 8.706, 10.348], [9.588, 9.929, 8.208], [8.025, 5.057, 12.951], [3.879, 0.701, 10.494], [1.145, 8.534, 14.378], [7.849, 1.303, 7.958], [10.303, 8.498, 8.258], [2.657, 5.803, 8.518], [1.503, 5.994, 9.657], [7.112, 9.356, 7.576], [8.732, 4.411, 6.371], [4.313, 8.902, 7.755], [8.168, 8.371, 5.343], [0.917, 1.704, 9.445], [2.172, 6.126, 14.2], [0.105, 8.198, 9.81], [4.19, 2.051, 7.894], [7.878, 3.098, 5.878], [5.203, 0.655, 16.188], [8.809, 6.806, 16.696], [2.651, 8.805, 18.539], [0.661, 10.105, 16.363], [0.835, 4.716, 23.233], [3.536, 6.56, 16.816], [4.337, 4.716, 23.233], [0.836, 9.965, 23.234], [9.588, 2.307, 21.224], [2.141, 4.556, 18.063], [9.989, 4.6, 18.158], [7.836, 9.964, 23.233], [6.158, 1.987, 19.034], [10.336, 8.145, 16.018], [8.278, 0.529, 16.112], [4.338, 9.965, 23.233], [2.619, 6.808, 18.509], [6.087, 10.282, 21.414], [6.085, 2.309, 21.224], [9.588, 10.282, 21.413], [10.21, 8.576, 18.215], [6.685, 0.77, 14.928], [0.751, 1.699, 15.85], [2.586, 8.814, 22.804], [4.333, 7.525, 23.171], [9.425, 1.618, 14.909], [9.588, 3.565, 22.806], [4.95, 9.334, 16.718], [4.337, 6.15, 21.703], [7.839, 4.716, 23.234], [7.839, 7.523, 23.174], [4.338, 2.275, 23.18], [1.158, 10.075, 18.3], [2.586, 5.034, 21.415], [4.339, 1.01, 19.502], [5.116, 7.032, 13.68], [9.588, 5.029, 21.411], [6.087, 3.565, 22.807], [9.588, 8.814, 22.805], [4.628, 3.615, 19.311], [0.837, 7.523, 23.178], [4.338, 0.903, 21.708], [2.581, 7.56, 21.22], [4.42, 6.418, 19.487], [0.838, 2.274, 23.179], [5.301, 2.546, 17.09], [2.364, 5.104, 15.927], [6.018, 5.128, 19.061], [2.589, 2.312, 21.225], [7.718, 6.288, 19.48], [9.413, 2.627, 19.155], [2.587, 3.567, 22.808], [0.717, 0.939, 19.637], [7.953, 1.207, 19.676], [2.775, 2.644, 19.122], [6.088, 5.032, 21.415], [6.088, 7.558, 21.222], [9.467, 6.643, 18.534], [8.739, 9.28, 15.283], [1.315, 1.138, 13.915], [7.462, 3.58, 18.941], [7.838, 0.9, 21.706], [0.836, 6.152, 21.704], [6.79, 0.553, 17.595], [9.644, 1.676, 17.401], [7.837, 2.273, 23.176], [0.838, 0.902, 21.707], [6.734, 3.738, 15.182], [7.839, 6.149, 21.704], [9.59, 7.558, 21.222], [6.087, 8.815, 22.803], [2.588, 10.286, 21.416], [5.242, 8.983, 19.077], [0.868, 3.463, 19.611], [2.144, 1.506, 17.524], [6.337, 2.9, 13.001], [0.856, 6.002, 19.48], [9.102, 4.484, 15.342], [3.665, 0.609, 14.895], [5.897, 5.187, 17.145], [9.656, 10.386, 12.967], [4.803, 4.796, 12.572], [1.042, 6.702, 16.874], [7.56, 7.301, 14.07], [4.898, 5.906, 13.117], [4.039, 4.12, 15.505], [0.824, 4.619, 18.791], [10.047, 6.687, 14.264], [3.552, 8.309, 15.109]]}, "run_times": ["melt and quench of 2 cells with the learned potential PET-MAD, 64 runs (161 atoms): 2,542 to 6,473 s each on 4 vCPUs (AMD EPYC, Intel Xeon).", "r²SCAN relaxation, 127 runs (161 atoms): 115 to 875 s each on 16 vCPUs (AMD EPYC, Intel Xeon).", "HSE06 single point, 4 runs (161 atoms): 391 to 465 s each on 16 vCPUs (AMD EPYC)."]}